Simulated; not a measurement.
{"fragment": "N2", "formula": "N2", "covered_by": "O*, 10 in the cell, or 9.7 a nm²", "face": "Ir(111)", "about": "Part of a network of reactions for the thermal atomic layer deposition of Ir on itself. The slab was cut from the crystal at rev-vdW-DF2's lattice (a = 3.859 Å), and is 11.1 Å thick, with its lowest 67% of atoms held. In rev-vdW-DF2's tests of this slab with Cl, CO and an adatom, a finer k-mesh than the energies' moved an energy of adsorption by up to 0.02 eV (1.0%), a wider cell (where the site was the same) by 0.05 eV (2.3%), and more held layers by 0.06 eV (2.9%), where the percentages are of those energies' mean size.", "method": "Plane-wave PAW DFT in our DFT code. rev-vdW-DF2 made the structures and vibrations, from starts that learned potentials proposed, and r²SCAN+rVV10, optB88-vdW and RPBE are single points on those structures. optB88-vdW is close kin to rev-vdW-DF2, so their agreement shows little. RPBE has no dispersion, so it binds large fragments too weakly, to the slab and to each other. A star marks what is adsorbed. Energies are electronic, with no zero-point energy unless they say so. PET-MAD ran with D3 dispersion. The slab is Ir96, with its lowest 64 atoms held, in a cell of 1.03 nm² by 27.5 Å, with a dipole correction. Its k-mesh is 2×2 shifted for structures and 3×3 shifted for energies, which are extrapolated from a Gaussian smearing of 0.2 eV. Each energy had a search for lower electronic states. rev-vdW-DF2's also tested for a magnet, and the other methods have spin only where it found one. In a bond or a structure the slab's atoms are marked (s) and the layer's (l), and z is from the slab's highest atom under the layer alone. Atoms count as bonded within 1.22 times the sum of their covalent radii plus 0.1 Å, and hollows of different stacking aren't told apart. Wavenumbers are with the slab held still, so by the reduced mass the stretch of a bond to one of its atoms is too low, by up to about half where that atom is much the lighter. The layer is held still too, so the stretch of a heavy atom's bond to one of its light atoms can be several times too low. The layer's copies are spectators, and whatever the equation names is added to them. Every structure has that same count, which stay whole on the slab but are arranged anew, and its energy is taken against the layer alone, as its own search arranged it, which needn't be the lowest way. What is added can squeeze the spectators into the rest of a small cell, which can cost more than on a wide face at this coverage. Only a metal atom that is added, bare or in a complex, may bond to spectators, and not if one of its ligands is their like. Any other bond to one counts as another species, and so as another step. Whether such a layer would form, or last at a process's temperature, isn't tested here.", "the_layer_alone_in_rev-vdW-DF2": {"copies_by_their_bonds": {"O to 3 Ir": 10}}, "known_errors": ["Against 9 binding energies of H, O and small molecules on Ru, Rh and Ir, derived from measurements, the mean absolute error was 0.33 eV (29% of the mean size) in rev-vdW-DF2, 0.49 (43%) in r²SCAN+rVV10, 0.33 (29%) in optB88-vdW and 0.29 (25%) in RPBE. In rev-vdW-DF2, all of them were too strong. RPBE's error is mostly that of NH₃ and two alkanes, which it binds too weakly or not at all. In rev-vdW-DF2, 7 differences between them of over 0.2 eV (0.61 on average) were 25% off, and 100% had the right sign. So rev-vdW-DF2 missed our pass mark (0.2 eV and 25%, with differences under 50% off and 85% right in sign). Trends between faces are barely tested. No measured case had a halogen, a precursor or a large ligand, or was on Mo or a compound.", "That check is of clean faces. Among spectators only two values were checked, water's binding among O on Ru and CO's barrier to burning among O on Rh (with 0.44 of a layer, against the measured 0.5), and the mean absolute error was 0.18 eV (20% of the mean size) in rev-vdW-DF2, 0.33 (37%) in r²SCAN+rVV10, 0.18 (21%) in optB88-vdW and 0.27 (30%) in RPBE. These are too few for a pass.", "A lower arrangement may exist. A fragment that is no step's reactant has seldom had such a start.", "Of 161 random states and tops on covered faces, a search twice as long from another seed found one lower by over 0.1 eV for 29 (18%), by 1.12 eV at most, and only a higher one for 25. It found one for 1 of the 2 that had none.", "In 14 random cases with no spin in the narrower cells, VASP's r²SCAN+rVV10 gave the saddles' heights over their two ends within 0.008 eV of this program's on average (1.0% of their mean size), and 0.04 eV at worst."], "search": "The learned potential PET-MAD relaxed 72 starts, and then 32 changes to the lowest. Another learned potential relaxed the lowest again. DFT relaxed 5 of the proposed structures.", "reaction": "N2(g) → N2*", "its_energy_eV": {"covered": {"rev-vdW-DF2": -0.13, "r²SCAN+rVV10": -0.17, "optB88-vdW": -0.19, "RPBE": 0.07, "range": "0.26 eV, 186% of their mean size (0.06 eV without RPBE)", "signs": "differ, but only by RPBE's"}, "clean": {"rev-vdW-DF2": -0.62, "r²SCAN+rVV10": -0.77, "optB88-vdW": -0.6, "RPBE": -0.18}}, "rise_from_the_clean_face_eV": {"rev-vdW-DF2": 0.49, "r²SCAN+rVV10": 0.6, "optB88-vdW": 0.41, "RPBE": 0.24, "range": "0.36 eV, 83% of their mean size (0.19 eV without RPBE)", "signs": "agree"}, "in_rev-vdW-DF2": {"bonded": "it lies clear of the slab", "bonded_on_the_clean_face": "N to 1 Ir", "bonds_to_the_slab_Å": "none, and the nearest contact is 3.73 Å", "own_bonds_Å": {"N1–N2": 1.1}, "bader_charge_e": -0.0, "bader_charges_e": {"N1": 0.01, "N2": -0.01}, "work_function_eV": {"the_layer_alone": 6.36, "with_it": 6.33}, "wavenumbers_cm-1": "15i 29 33 41 67 2349", "to_the_nearest_spectators_Å": ["N1–O(l) 3.45", "N2–O(l) 3.46", "N2–O(l) 3.49"], "structure_Å": "N1 0.00 0.00 4.08; N2 0.73 0.50 3.42; O(l) -0.64 -1.81 1.21; O(l) 2.13 -1.80 1.25; O(l) -1.99 0.53 1.23"}, "notes": ["N2* is bound differently on the clean face (N to 1 Ir), so the two faces' values are of unlike states."], "run_times": ["a search for a fragment's layers with the learned potential PET-MAD (114 atoms): 1,346 s on 16 vCPUs (AMD EPYC).", "anneals by molecular dynamics, and relaxations with a learned potential, and not DFT (106 atoms): 139 s on one shared H100.", "relaxations with a learned potential, and not DFT, 2 runs (106 to 108 atoms): 1 to 2 s each on one shared H100.", "rev-vdW-DF2 relaxation of a slab in our DFT code, 9 runs (106 to 108 atoms): 68 to 482 s each on 16 vCPUs (AMD EPYC, Intel Xeon).", "rev-vdW-DF2 single point on a slab in our DFT code, with a search for lower electronic states, 4 runs (106 to 108 atoms): 48 to 1,097 s each on 16 vCPUs (AMD EPYC, Intel Xeon).", "a search for a fragment's poses with the learned potential PET-MAD (98 atoms): 188 s on 16 vCPUs (AMD EPYC).", "a search for a fragment's poses among spectators with the learned potential PET-MAD (108 atoms): 518 s on 16 vCPUs (Intel Xeon).", "r²SCAN+rVV10 single point on a slab in our DFT code, with a search for lower electronic states, 2 runs (106 to 108 atoms): 225 to 570 s each on 16 vCPUs (AMD EPYC, Intel Xeon).", "optB88-vdW single point on a slab in our DFT code, with a search for lower electronic states, 2 runs (106 to 108 atoms): 71 to 201 s each on 16 vCPUs (AMD EPYC, Intel Xeon).", "RPBE single point on a slab in our DFT code, with a search for lower electronic states, 2 runs (106 to 108 atoms): 48 to 62 s each on 16 vCPUs (AMD EPYC).", "rev-vdW-DF2 force constants of an adsorbate by finite differences in our DFT code (108 atoms): 284 s on 16 vCPUs (AMD EPYC)."]}